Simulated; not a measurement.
{"formula": "Ba3Dy2P4S16", "space_group": "Pbcn", "property": "the band gap in LAK, TASK, mTASK or HLE17, semilocal stand-ins for a hybrid", "method": {"name": "a meta-GGA made for gaps, starting from the crystal as relaxed in r²SCAN", "program": "VASP 6.6.1", "settings": {"functional": "TASK"}, "run_in": "TASK", "in_general": "Each meta-GGA is self-consistent on the ground state's structure and magnetic order, without spin–orbit coupling. Against measured gaps, our mean signed errors for s–p semiconductors and for insulators over 4.5 eV were: TASK +0.1 and −0.5 eV, mTASK +0.4 and +0.5, LAK −0.2 and −2.4, HLE17 −0.3 and −1.7, and r²SCAN −0.6 and −2.5. All were low for oxides with empty d shells, and TASK averaged −0.7 in oxides and fluorides. VASP gives the levels, and our own scripts find the band edges. Any check in GPAW calls Libxc through a wrapper of our own for LAK and HLE17, and makes some of its PAW files afresh.", "caveats": ["Our PAW files hold the 4f electrons of Dy in the core, as those of a trivalent ion, so its 4f moments and levels are left out unless a method treats that shell by name."]}, "values": {"band_gap_in_TASK_in_eV": 3.38, "excess_of_the_least_direct_gap_over_the_band_gap_in_TASK_in_eV": 0}, "structure": {"cell": {"a": 19.276, "b": 10.348, "c": 12.7}, "sites": [["Ba", "4c", 0, 0.117, 0.25], ["Ba", "8d", 0.2271, 0.2106, 0.6083], ["Dy", "8d", 0.0733, 0.372, 0.8875], ["P", "8d", 0.1025, 0.4954, 0.1399], ["P", "8d", 0.131, 0.0632, 0.9515], ["S", "8d", 0.0166, 0.388, 0.0992], ["S", "8d", 0.0322, 0.1201, 0.9149], ["S", "8d", 0.0685, 0.3206, 0.6696], ["S", "8d", 0.1469, 0.07, 0.1121], ["S", "8d", 0.15, 0.1145, 0.3941], ["S", "8d", 0.1517, 0.4341, 0.2694], ["S", "8d", 0.1673, 0.4949, 0.5144], ["S", "8d", 0.1915, 0.2087, 0.8861]], "relaxed_in": "r²SCAN", "starting_structure": "a measured one from the Crystallography Open Database"}, "notes_on_the_results": {"notes": ["Band gap in TASK, by VASP, on the structure that r²SCAN gave: 3.38 eV, direct, at a point near k = (0, 0, 0.17). Here k is in the reciprocal axes of the conventional cell.", "Band gap in r²SCAN itself, by our DFT code in the ground state: 2.74 eV, indirect, from Γ to a point near k = (0.03, 0.27, 0.27)."]}, "run_times": {"this_calculation": ["VASP, TASK ground state and band-edge search (100 atoms, 4 k-points): 5.6 h on 60 vCPUs (AMD EPYC)."]}}